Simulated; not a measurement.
{"formula": "LiBaB3S6", "space_group": "Cc", "property": "Pockels effect", "method": {"name": "r²SCAN perturbation theory for χ⁽²⁾, the Raman tensors, the Born charges and the vibrations at Γ, in a clamped cell at 0 K and at low optical frequency", "program": "The DFT code, with our own scripts for combining those by Veithen, Gonze and Ghosez's formula", "known_error": "In our tests on ten bulk crystals with gaps over 1.5 eV in r²SCAN, a main entry was typically 16% from the measured one and 0.6 to 1.3 times it, but three or four times off against films of AlN and GaN, and other entries were rougher."}, "notes": ["r is in Voigt's notation, with x along a, y along b and z normal to both. Symmetry gives the entries that aren't listed, and all change sign in the inverted crystal.", "Each largest value is over all polarisations of the light and directions of the field. The field's sense, which isn't given, is the one that makes r positive, and its parts' signs follow that.", "A field E changes the refractive index n by −n³rE/2.", "The electrons' and the ions' parts are given for the six largest entries only.", "The remaining notes are on the crystal's structure and ground state.", "The gap in r²SCAN is typically 20 to 30% too narrow, by our tests."], "values": {"largest_r_pm_per_V": 2.04, "largest_n3r_pm_per_V": 18.2, "largest_n3r_over_the_permittivity_along_the_field_pm_per_V": 2.68, "of_the_largest_r": {"light_polarised": "at θ = 78° from z and φ = 127° from x", "field": "at θ = 84° from z and φ = 105° from x", "electrons_part_pm_per_V": 1.43, "ions_part_pm_per_V": 0.62, "clamped_permittivity_along_the_field": 7.36, "vibrations_that_give_most": [{"frequency_cm-1": 83, "part_pm_per_V": 0.66, "kinetic_energy": "61% on S and 32% on Ba"}, {"frequency_cm-1": 50, "part_pm_per_V": -0.41, "kinetic_energy": "91% on S"}, {"frequency_cm-1": 94, "part_pm_per_V": -0.31, "kinetic_energy": "52% on Ba and 41% on S"}]}, "of_the_largest_n3r": {"light_polarised": "at θ = 87° from z and φ = 123° from x", "field": "at θ = 80° from z and φ = 115° from x", "refractive_index": 2.088, "r_pm_per_V": 2.0, "electrons_part_pm_per_V": 1.36, "ions_part_pm_per_V": 0.65, "vibrations_that_give_most": [{"frequency_cm-1": 83, "part_pm_per_V": 0.54, "kinetic_energy": "61% on S and 32% on Ba"}, {"frequency_cm-1": 94, "part_pm_per_V": -0.25, "kinetic_energy": "52% on Ba and 41% on S"}]}, "of_the_largest_n3r_over_the_permittivity": {"light_polarised": "along b", "field": "at θ = 50° from z and φ = 180° from x", "refractive_index": 2.103, "r_pm_per_V": 1.71, "electrons_part_pm_per_V": 1.14, "ions_part_pm_per_V": 0.57, "clamped_permittivity_along_the_field": 5.94, "vibrations_that_give_most": [{"frequency_cm-1": 110, "part_pm_per_V": 0.42, "kinetic_energy": "77% on S and 17% on Ba"}, {"frequency_cm-1": 47, "part_pm_per_V": -0.19, "kinetic_energy": "78% on S and 18% on Ba"}]}, "r_pm_per_V": {"r62": -1.89, "r21": -1.71, "r11": 1.12, "r42": 0.69, "r33": -0.67, "r23": 0.62, "r51": -0.61, "r13": -0.28, "r31": -0.24, "r53": 0.13}, "electrons_parts_pm_per_V": {"r62": -1.27, "r21": -1.21, "r11": 0.97, "r42": 0.6, "r33": -0.49, "r23": 0.32}, "ions_parts_pm_per_V": {"r62": -0.62, "r21": -0.5, "r11": 0.15, "r42": 0.1, "r33": -0.17, "r23": 0.29}, "refractive_indices_for_light_polarised": {"at θ = 15° from z and φ = 180° from x": 1.744, "along b": 2.103, "at θ = 75° from z and φ = 0° from x": 2.113}}, "structure": {"cell": {"a": 15.182, "b": 8.879, "c": 8.284, "beta": 117.45}, "sites": [["Li", "4a", 0, 0.1007, 0], ["Ba", "4a", 0.1577, 0.379, 0.4544], ["B", "4a", 0.1973, 0.042, 0.8814], ["B", "4a", 0.3281, 0.315, 0.9048], ["B", "4a", 0.417, 0.0003, 0.98], ["S", "4a", 0.0209, 0.3819, 0.0247], ["S", "4a", 0.0822, 0.0375, 0.3443], ["S", "4a", 0.2061, 0.2466, 0.8654], ["S", "4a", 0.2982, 0.0888, 0.4245], ["S", "4a", 0.3279, 0.4921, 0.3475], ["S", "4a", 0.4404, 0.202, 0.9879]], "relaxed_in": "r²SCAN", "starting_structure": "a measured one from the Crystallography Open Database"}, "ground_state": {"method": "r²SCAN", "program": "dft", "energy_above_hull_meV_per_atom": 0, "magnetic_order": "none"}, "notes_on_the_results": {"notes": ["The electrons' response keeps r²SCAN's own gap, which is about 3.2 eV on its k-mesh, though a mesh can miss the band edges. The cell is clamped, as above its acoustic resonances, so the part that a piezoelectric strain adds is left out.", "An assumed error of 0.06 eV/Å² in the force constants could change the largest r by about 0.23 pm/V."]}, "run_times": {"this_property": ["r²SCAN DFPT Raman tensors and χ⁽²⁾ with their ground state (22 atoms, 2×2×2 k-mesh, 3×3×3 k-mesh for the density and further k-points of its own for the field's response): 2.2 min on 16 vCPUs (AMD EPYC).", "r²SCAN DFPT Γ-point phonons, permittivity and Born charges with their ground state (22 atoms, 24 k-points, further k-points of its own for the field's response): 62 s on 16 vCPUs (AMD EPYC).", "Together these used 51 vCPU-minutes."]}}